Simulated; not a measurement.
{"formula": "GdLu(PO4)2", "space_group": "I-4m2", "property": "refractive index and optical absorption", "method": {"name": "r²SCAN by independent particles, moved to HSE06's gap, without excitons, local fields, phonons or spin–orbit coupling", "program": "dft", "known_error": "We have no test on magnets, and in our tests on 54 other crystals with direct gaps over 1.2 eV, it missed the refractive index measured below the gap by 3% on average."}, "notes": ["In a magnet one shift for all transitions is crude, and those within an ion's own shell, which colour many such crystals, are missing. r²SCAN misplaces the f levels of Gd, so the transitions from or to them are unreliable.", "r²SCAN puts lutetium's filled 4f level too high, so it may form the valence top here or mix into it, where a real crystal's doesn't.", "The onsets share the error of HSE06's gap. In our tests on 19 crystals other than halides to which it gave over 6 eV, HSE06 missed the measured gap, mostly an edge of absorption, by 0.65 eV on average, and was usually too narrow.", "The remaining notes are on the crystal's structure and ground state.", "The gap in r²SCAN is typically 20 to 30% too narrow, by our tests.", "r²SCAN can choose the wrong magnetic order, or give one to a crystal that really has none."], "caution": "The crystal's structure or ground state is in some doubt; see the notes after the results.", "structure": {"cell": {"a": 6.896, "c": 6.025}, "sites": [["Gd", "2a", 0, 0, 0], ["Lu", "2c", 0, 0.5, 0.25], ["P", "2b", 0, 0, 0.5], ["P", "2d", 0, 0.5, 0.75], ["O", "8i", 0.177, 0, 0.6569], ["O", "8i", 0.3273, 0, 0.0882]], "relaxed_in": "r²SCAN", "starting_structure": "a guess, made by putting other elements into another crystal's structure, and relaxing or resizing it with learned potentials"}, "values": {"refractive_index_at_long_wavelengths": 1.71, "electronic_permittivity": 2.92, "refractive_index_at_589_nm": 1.72, "refractive_index_at_589_nm_by_polarisation": {"across c": 1.7, "along c": 1.77}, "birefringence_at_long_wavelengths": 0.064, "birefringence_at_589_nm": 0.066, "abbe_number": 90, "onset_of_direct_absorption_at_1_per_μm_eV": 7.92, "onset_above_band_gap_eV": 0.05, "onset_of_direct_absorption_at_10_per_μm_eV": 9.38, "direct_absorption_at_589_nm_per_μm": 0, "efficiency_of_an_ideal_solar_cell_0.5_μm_thick_by_direct_absorption_percent": 0.0}, "ground_state": {"method": "r²SCAN", "program": "dft", "energy_above_hull_meV_per_atom": 8, "magnetic_order": "ferromagnetic", "kind_of_order_is_decided_in_this_method": false}, "notes_on_the_results": {"notes": ["Every transition is moved up by 2.50 eV, which makes the least direct gap 7.87 eV, as in HSE06. That is also its band gap.", "The transition across r²SCAN's least direct gap, at Γ, is weak: its Kane energy 2|p|²/m is 0.06 eV, as a mean over polarisations (0.09 across c and 0.00 along c). That is summed over the 5 transitions within about 0.03 eV of the lowest. The first transition at that point whose mean Kane energy is 1 eV or more lies 1.94 eV higher.", "Up to 15 eV, the mean ε₂, smoothed by 0.1 eV, has peaks of 0.36 at 8.2 eV and 4.4 at 12.0 eV.", "The remaining notes are on the crystal's structure and ground state.", "The magnetic order is undecided, since the lowest states are too close to rank with confidence."]}, "run_times": {"this_property": ["HSE06 single point with band energies (12 atoms, 32 k-points, bands at 3 k-points, spin-polarised): 36 s on 16 vCPUs (Intel Xeon).", "r²SCAN single point with independent-particle optics (12 atoms, 256 k-points, 105 bands, k·p interpolation between the k-points, spin-polarised): 2.9 min on 4 vCPUs (Intel Xeon).", "r²SCAN single point with independent-particle optics (12 atoms, 256 k-points, 1 k-point for the optics, 39 empty bands, spin-polarised): 2.3 min on 4 vCPUs (Intel Xeon).", "Together these used 30 vCPU-minutes."]}}